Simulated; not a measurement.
{"formula": "CaSnV2O8", "space_group": "C2/m", "property": "dielectric response", "method": {"name": "r²SCAN perturbation theory, at 0 K", "program": "dft", "known_error": "In our tests against measurements, in r²SCAN, electronic permittivities under 5, in transition metals' compounds, were typically 10% off (4 crystals), and static ones under 20 were 4% off (85, mostly measured at room temperature)."}, "notes": ["The indices and the reflectance, at normal incidence, hold well below the gap and above the vibrations, and the polarisability is by Clausius and Mossotti's relation. A single permittivity is a mean over directions, and the single index and the reflectance follow from the mean electronic permittivity. The principal indices are listed lowest first, and the birefringence is their spread.", "Tensors have x along a and y in the plane of a and b, and a Born tensor is that of the atom at its site's listed position, with a row for each direction of the field. An element's sites are numbered in the structure's order.", "The listed frequencies are harmonic, at Γ and transverse, with each degenerate set given once. Stability away from Γ wasn't calculated.", "The values leave out spin–orbit coupling.", "The remaining notes are on the crystal's structure and ground state.", "In our tests on thirteen oxides of pentavalent V, the gap in r²SCAN was from 13% narrower than the measured one to 30% wider, and more often wider."], "structure": {"cell": {"a": 8.543, "b": 5.712, "c": 6.95, "beta": 90}, "sites": [["Ca", "2a", 0, 0, 0], ["Sn", "2c", 0, 0, 0.5], ["V", "4i", 0.3629, 0, 0.7299], ["O", "4i", 0.2358, 0, 0.5437], ["O", "4i", 0.2708, 0, 0.936], ["O", "8j", 0.0236, 0.2418, 0.2816]], "relaxed_in": "r²SCAN", "starting_structure": "a calculated one from the Open Quantum Materials Database"}, "values": {"static_permittivity": 8.63, "electronic_permittivity": 3.55, "ionic_permittivity": 5.07, "refractive_index": 1.88, "principal_refractive_indices": [1.848, 1.874, 1.931], "birefringence": 0.083, "reflectance_below_the_gap": 0.094, "electronic_polarisability_Å3_per_formula_unit": 18.6, "static_permittivity_tensor": [[7.75, 0, -0.01], [0, 10.9, 0], [-0.01, 0, 7.18]], "electronic_permittivity_tensor": [[3.51, 0, -0.02], [0, 3.73, 0], [-0.02, 0, 3.42]], "born_charges_e": [{"site": "Ca", "mean": 2.7, "tensor": [[2.62, 0, 0.53], [0, 2.56, 0], [-0.59, 0, 2.93]]}, {"site": "Sn", "mean": 4.88, "tensor": [[5.07, 0, -1.43], [0, 5.53, 0], [1.05, 0, 4.02]]}, {"site": "V", "mean": 3.64, "tensor": [[3.47, 0, 0.43], [0, 4.06, 0], [-0.33, 0, 3.39]]}, {"site": "O1", "mean": -1.77, "tensor": [[-2.67, 0, -1.22], [0, -0.9, 0], [-1.31, 0, -1.75]]}, {"site": "O2", "mean": -1.5, "tensor": [[-1.47, 0, 0.71], [0, -0.7, 0], [1.23, 0, -2.33]]}, {"site": "O3", "mean": -2.08, "tensor": [[-1.59, -1.24, 0.27], [-1.18, -3.26, 0.36], [0.09, 0.37, -1.39]]}], "infrared_active_frequencies_cm-1": [99, 127, 161, 180, 219, 244, 265, 283, 336, 340, 342, 418, 467, 479, 715, 779, 883, 955], "permittivity_that_each_adds": [0.41, 0.31, 0.1, 0.22, 0.31, 0.82, 0.94, 0.27, 0.01, 0.01, 0.13, 0.2, 0.01, 0.11, 0.63, 0.26, 0.24, 0.1], "other_optical_frequencies_cm-1": [129, 153, 187, 190, 261, 334, 355, 390, 406, 426, 462, 685, 763, 917, 982], "highest_polar_longitudinal_frequency_cm-1": 1016}, "ground_state": {"method": "r²SCAN", "program": "dft", "energy_above_hull_meV_per_atom": 2, "magnetic_order": "none"}, "notes_on_the_results": {"notes": ["Of the 5.07 that the ions add to the mean permittivity, 0.94 comes from the vibration at 265 cm⁻¹ (kinetic energy 57% O, 27% Sn and 10% Ca), 0.82 from that at 244 cm⁻¹ (32% Ca, 31% Sn, 25% O and 12% V) and 0.63 from that at 715 cm⁻¹ (67% O and 33% V). The lowest vibration that adds 0.1 or more is at 99 cm⁻¹ (51% Ca and 44% O), and adds 0.41. The polar vibrations' mean frequency, weighted by what each adds and taken over inverse squares, is 211 cm⁻¹.", "The lowest optical vibration's kinetic energy is 51% Ca and 44% O, and the highest one's 72% O and 28% V.", "The structure's symmetry forbids piezoelectricity."]}, "run_times": {"this_property": ["r²SCAN DFPT Γ-point phonons, permittivity and Born charges with their ground state (12 atoms, 48 k-points, further k-points of its own for the field's response): 21 s on 16 vCPUs (AMD EPYC)."]}}